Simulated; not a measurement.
{"formula": "Cu2CoSiS4", "space_group": "I-42m", "property": "lattice thermal conductivity", "of": {"temperature_K": 600}, "method": {"name": "the phonons' Boltzmann equation with three-phonon, four-phonon and isotope scattering but none by spins, and wave-like tunnelling between branches, on forces from r²SCAN", "program": "The DFT code, phono3py 4.13 and FourPhonon 1.3, with our own scripts for the force constants", "known_error": "In our test of r²SCAN near 300 K on 7 crystals with such strongly damped phonons, it was typically a factor of 1.4 from the measured value, and mostly too low. None of those was a metal or a magnet, or held hydrogen."}, "notes": ["The conductivity is a mean over directions, for the perfect lattice as it is at 0 K, whether or not that survives to this temperature.", "The force constants were fitted to the forces in 68 randomly displaced supercells, with Born charges found by perturbation theory with PBEsol+U, on the crystal as relaxed in that, with a U of 3.32 eV on Co.", "The strongest bonds set the cubic forces' share, which says little of a loosely held atom.", "The carriers' medians are weighted by the heat that each mode carries, and that of the free path needn't be the product of the other two. These medians follow whichever modes still carry the heat, so more scattering can raise them.", "Branches are counted from the lowest at each wavevector.", "The phonons' mesh has 1,210 wavevectors, and a listed mode's share of the heat is that of all its equivalent wavevectors together. The modes nearest Γ also stand for the longer waves that the mesh misses, so their shares, and those of the lowest frequencies, depend on the mesh. The four-phonon rates are sampled at random, so the lifetime and share of a mode that is scattered mostly that way can be far off.", "Tunnelling between branches is in the conductivity, and is left out of the shares of the heat and of the medians.", "The grains' walls are taken to scatter every phonon. The values by axis within one grain have the bulk crystal's tunnelling.", "The heat capacity and the diffusivity too are the vibrations' alone.", "Wavevectors q are in the reciprocal axes of the conventional cell.", "The remaining notes are on the crystal's structure and ground state.", "r²SCAN can choose the wrong magnetic order, or give one to a crystal that really has none."], "caution": "Some of these results are doubtful; see the notes after them.", "values": {"conductivity_W_per_m_K": 4.1, "conductivity_by_axis_W_per_m_K": {"a": 4.4, "b": 4.4, "c": 3.5}, "isotopically_pure_conductivity_W_per_m_K": 4.1, "conductivity_in_100_nm_grains_W_per_m_K": 2.4, "conductivity_by_axis_within_one_100_nm_grain_W_per_m_K": {"a": 2.6, "b": 2.6, "c": 2.0}, "frequency_below_which_heat_is_carried_in_100_nm_grains_cm-1": {"50%": 54, "90%": 118}, "percent_of_heat_by_the_lowest_three_branches_in_100_nm_grains": 85, "lattice_thermal_diffusivity_mm2_per_s": 1.8, "isochoric_heat_capacity_MJ_per_m3_K": 2.27, "heat_carriers": {"median_free_path_nm": 69, "median_speed_km_per_s": 2.8, "median_lifetime_ps": 20, "percent_of_heat_capacity_that_carries_half_the_heat": 0.42}, "frequency_below_which_heat_is_carried_cm-1": {"50%": 44, "90%": 81}, "percent_of_heat_by_frequency_cm-1": {"0 to 20": 5, "20 to 40": 40, "40 to 60": 28, "60 to 80": 16, "80 to 100": 3, "100 to 120": 2, "over 120": 5}, "percent_of_heat_by_branch": {"1": 36, "2": 32, "3": 23, "4": 1, "5": 1, "6": 1, "7 to 24": 6}, "modes_that_carry_the_most_heat": [{"branch": 3, "at": "q = (1/11, 0, 0)", "equivalent_wavevectors": 4, "frequency_cm-1": 32, "speed_km_per_s": 5.3, "lifetime_ps": 55, "percent_of_heat": 6.8}, {"branch": 3, "at": "q = (1/11, 0, 1/5)", "equivalent_wavevectors": 8, "frequency_cm-1": 50, "speed_km_per_s": 5.4, "lifetime_ps": 20, "percent_of_heat": 4.6}, {"branch": 2, "at": "q = (1/11, 0, 0)", "equivalent_wavevectors": 4, "frequency_cm-1": 21, "speed_km_per_s": 3.4, "lifetime_ps": 85, "percent_of_heat": 4.3}, {"branch": 1, "at": "q = (1/11, 0, 0)", "equivalent_wavevectors": 4, "frequency_cm-1": 20, "speed_km_per_s": 3.5, "lifetime_ps": 66, "percent_of_heat": 3.4}, {"branch": 1, "at": "q = (1/11, 0, 1/5)", "equivalent_wavevectors": 8, "frequency_cm-1": 21, "speed_km_per_s": 2.4, "lifetime_ps": 72, "percent_of_heat": 3.4}, {"branch": 2, "at": "q = (1/11, 0, 1/5)", "equivalent_wavevectors": 8, "frequency_cm-1": 31, "speed_km_per_s": 3.4, "lifetime_ps": 34, "percent_of_heat": 3.0}, {"branch": 3, "at": "q = (0, 0, 1/5)", "equivalent_wavevectors": 2, "frequency_cm-1": 35, "speed_km_per_s": 5.3, "lifetime_ps": 41, "percent_of_heat": 2.9}, {"branch": 3, "at": "q = (1/11, 1/11, 0)", "equivalent_wavevectors": 4, "frequency_cm-1": 49, "speed_km_per_s": 5.4, "lifetime_ps": 21, "percent_of_heat": 2.3}], "heat_capacity_weighted_anharmonic_linewidth_percent_of_frequency": 4.5, "cubic_forces_at_classical_thermal_displacements_percent_of_harmonic": 27, "four_phonon_percent_of_heat_carrying_phonons_scattering": 23, "tunnelling_percent_of_conductivity": 5}, "structure": {"cell": {"a": 5.195, "c": 10.42}, "sites": [["Cu", "4d", 0, 0.5, 0.25], ["Co", "2a", 0, 0, 0], ["Si", "2b", 0, 0, 0.5], ["S", "8i", 0.2376, 0.2376, 0.3785]], "relaxed_in": "r²SCAN", "starting_structure": "a measured one from the Crystallography Open Database"}, "ground_state": {"method": "r²SCAN", "program": "dft", "energy_above_hull_meV_per_atom": 0, "magnetic_order": "antiferromagnetic"}, "notes_on_the_results": {"notes": ["The forces are those of the antiferromagnetic state that was calculated, at 0 K. Its spins then have less symmetry than the crystal, so the fit averages the force constants over their domains, and misses the harmonic forces by 0.9%. Heat that the spins carry is left out, and so is their scattering of phonons. That scattering would lower the lattice's part, above all where the spins are disordered. In our test at 300 K, MnF₂, MnO and MnTe, and NiO and Fe₂O₃ with a U, came out at 0.7 to 1.4 times their measured conductivities, but Cr₂O₃ at 3.4 times.", "The conductivity would be 30% higher without four-phonon scattering, and unchanged in the relaxation-time approximation.", "Our own correction for the longest sound waves, which phono3py's mesh samples poorly, gives 16% of the conductivity.", "Tunnelling isn't calculated again for the mean values without four-phonon scattering, with one isotope of each element and in grains, but is held at 0.21 W/(m K).", "By the fitted force constants, the lowest optical mode at Γ is 94 cm⁻¹, moving the atoms mostly perpendicular to c, with 43% of its kinetic energy on Cu, 35% on Co and 20% on S; and the lowest mode of the waves that double the cell, at q = (1/2, 1/2, 0), is 65 cm⁻¹, moving the atoms mostly perpendicular to c, with 78% of its kinetic energy on Cu and 22% on S.", "At 600 K its phonons are strongly damped. Heat then also shifts their frequencies, which is left out, and can change the value by a third or more.", "A separate calculation of its harmonic spectrum, by frozen waves, found no imaginary mode at its own wavevectors.", "The remaining notes are on the crystal's structure and ground state.", "Without a U, the gap in r²SCAN of a compound with moments on an open d shell can be several times too narrow."]}, "run_times": {"this_property": ["Drawing of randomly displaced supercells: 2 s on 4 vCPUs (AMD EPYC).", "r²SCAN single point, 72 runs (spin-polarised): from 20 s (48 atoms, 2×2×2 k-mesh) to 95 s (80 atoms, 12 k-points) on 16 vCPUs (AMD EPYC), summing to 54 min.", "PBEsol+U single point, 4 runs (16 atoms, spin-polarised): from 15 s (25 k-points, light settings) to 45 s (50 k-points) on 4 vCPUs (AMD EPYC), summing to 1.8 min.", "PBEsol+U single point, 2 runs (16 atoms, spin-polarised): 16 s (144 k-points) and 19 s (192 k-points) on 16 vCPUs (AMD EPYC).", "PBEsol+U search for the lowest filling of the orbitals, 2 runs (16 atoms, 15 k-points, spin-polarised, light settings): 26 to 31 s each on 4 vCPUs (AMD EPYC).", "PBEsol+U relaxation (16 atoms, 72 k-points, spin-polarised, 5 steps): 17 s on 16 vCPUs (AMD EPYC).", "PBEsol+U single point with band energies, 3 runs (16 atoms, 144 k-points, spin-polarised): from 18 s (bands at 11 k-points) to 46 s (bands at 154 k-points) on 16 vCPUs (AMD EPYC), summing to 85 s.", "PBEsol+U DFPT permittivity and Born charges with their ground state (16 atoms, 98 k-points, 256-point k-mesh for the field's response in a reduced basis, spin-polarised): 7.9 min on 16 vCPUs (AMD EPYC).", "phono3py and FourPhonon, phonon Boltzmann transport with three-phonon scattering and randomly sampled four-phonon processes, after a fit of force constants to given forces (8 atoms, 1,210 three-phonon q-points): 3.0 min on 16 vCPUs (AMD EPYC).", "Together these used 18 vCPU-hours."]}}